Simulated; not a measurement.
{"formula": "CaAsO3", "space_group": "P1", "property": "relaxed structure and formation energy", "method": {"name": "r²SCAN", "program": "dft", "known_error": "On oxides and halides in our tests, it missed measured formation enthalpies by 0.07 eV per atom and volumes by 1% on average. Its competing phases and elements may have used any of our builds. Put on one zero, their energies agreed within 0.13 meV per atom in nine of ten, but about one magnetic run in fifty ended in another state."}, "notes": ["A learned potential took the relaxation's first steps, and DFT finished it. No distortion of lower symmetry was looked for, except any that an order of spins or orbitals brings, so the crystal may be unstable against one.", "The hull is built from a list of measured and predicted phases of these elements, in the same method. Most of those were relaxed by a learned potential and then loosely by DFT, which in a few left the potential's cell as it was.", "A label such as Ca1 counts that element's sites, in the structure's order.", "The formation energy is relative to fcc Ca, black As (not its usual form) and O₂ molecules.", "The gap in r²SCAN is typically 20 to 30% too narrow, by our tests."], "structure": {"cell": {"a": 5.247, "b": 5.549, "c": 6.166, "alpha": 97.09, "beta": 109.64, "gamma": 115.69}, "sites": [["Ca", "1a", 0, 0, 0], ["Ca", "1a", 0.0055, 0.5271, 0.501], ["As", "1a", 0.5275, 0.3075, 0.8396], ["As", "1a", 0.5893, 0.8176, 0.3485], ["O", "1a", 0.2029, 0.9842, 0.7242], ["O", "1a", 0.2243, 0.7757, 0.2443], ["O", "1a", 0.4936, 0.5537, 0.715], ["O", "1a", 0.5543, 0.4218, 0.126], ["O", "1a", 0.796, 0.0756, 0.2496], ["O", "1a", 0.8177, 0.2798, 0.797]], "relaxed_in": "r²SCAN", "before_relaxation": {"source": "a calculated one from the Alexandria database", "space_group": "P1", "cell": {"a": 5.354, "b": 5.622, "c": 6.23, "alpha": 96.86, "beta": 109.87, "gamma": 116.06}, "sites": [["Ca", "1a", 0, 0, 0], ["Ca", "1a", 0.0111, 0.5274, 0.4976], ["As", "1a", 0.5246, 0.3051, 0.8362], ["As", "1a", 0.5893, 0.8159, 0.3453], ["O", "1a", 0.1924, 0.981, 0.7203], ["O", "1a", 0.2243, 0.7759, 0.2423], ["O", "1a", 0.4959, 0.5558, 0.7117], ["O", "1a", 0.5541, 0.4226, 0.1262], ["O", "1a", 0.7996, 0.0784, 0.2478], ["O", "1a", 0.8104, 0.2723, 0.791]]}}, "values": {"formation_energy_eV_per_atom": -2.189, "energy_above_hull_meV_per_atom": 116, "cohesive_energy_eV_per_atom": 4.88, "band_gap_eV": 3.33, "gap_is_direct": false, "least_direct_gap_eV": 3.38, "density_g_per_cm3": 3.75, "volume_Å3_per_atom": 14.45, "magnetic_order": "none", "dimensions_of_bonding": 3, "is_polar": true, "nearest_neighbours_Å": {"As–O": 1.69, "Ca–O": 2.24}, "neighbours": {"Ca1 and Ca2": "6 O at 2.24 to 2.61 Å [CaO₆ octahedron, uneven bonds, angles 65 to 111°]", "As1": "4 O (2 at 1.69, 1 at 1.70 and 1 at 1.74 Å) [AsO₄ tetrahedron, angles 101 to 123°]", "As2": "2 O at 1.70 and 1.71 Å (106° apart)", "O1, O2, O3 and O5": "1 As at 1.69 to 1.71 Å and 2 Ca at 2.24 to 2.52 Å", "O4 and O6": "1 As at 1.70 to 1.74 Å and 2 Ca at 2.42 to 2.61 Å"}, "shortest_distances_of_other_pairs_Å": {"Ca–Ca": 3.81}, "lowest_mixture_of_other_formulas": [{"formula": "Ca3(AsO4)2", "space_group": "R3", "share_of_atoms": 0.867, "formation_energy_eV_per_atom": -2.496, "structure_is_from": "the Materials Project"}, {"formula": "As2O3", "space_group": "P2_1/c", "share_of_atoms": 0.111, "formation_energy_eV_per_atom": -1.265, "structure_is_from": "the Materials Project"}, {"formula": "As", "share_of_atoms": 0.022}], "energy_above_that_mixture_meV_per_atom": 114}, "notes_on_the_results": {"notes": ["Through its 6 O, Ca1 shares an edge with 1 As, and corners with 6 Ca (Ca–O–Ca 112 to 127°) and 4 As. Through its 6 O, Ca2 shares corners with 6 Ca (Ca–O–Ca 112 to 127°) and 6 As. Through its 4 O, As1 shares an edge with 1 Ca, and corners with 6 Ca. Through its 2 O, As2 shares corners with 4 Ca.", "The crystal lies 116 meV per atom above another structure of this formula, one built by analogy with a form of MgGeO₃, in space group P-1. That structure has a formation energy of −2.305 eV per atom and 14.5 Å³ per atom, and is listed with 20 atoms in its primitive cell. On its own mesh of k-points, that structure's gap is 4.4 eV in r²SCAN.", "No moments survive from a start with parallel spins.", "The band gap is indirect, from the zone-boundary point k = (0, 0.5, 0) to the zone-boundary point k = (0, 0, 0.5). The least direct gap lies at the zone-boundary point k = (0, 0, 0.5). Here k is in the reciprocal axes of the conventional cell."]}, "run_times": {"relaxation_and_ground_state": ["The learned potential PET-MAD, first guess at the structure, which DFT may not use (10 atoms): 12 s on 4 vCPUs (Intel Xeon).", "r²SCAN single point (10 atoms, 72 k-points, spin-polarised): 39 s on 4 vCPUs (Intel Xeon).", "r²SCAN single point (10 atoms, 294 k-points): 10 s on 16 vCPUs (AMD EPYC).", "r²SCAN relaxation (10 atoms, 72 k-points, 7 steps): 8 s on 16 vCPUs (AMD EPYC).", "r²SCAN single point with band energies (10 atoms, 72 k-points, bands at 246 k-points): 10 s on 16 vCPUs (AMD EPYC).", "r²SCAN single point with band energies, 2 runs (10 atoms, 72 k-points): 10 s (bands at 15 k-points) and 30 s (bands at 60 k-points) on 4 vCPUs.", "Together these used 14 vCPU-minutes."]}}